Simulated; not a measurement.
{"step": "NH* → H* + N*", "face": "IrAl(110)", "about": "Part of a network of reactions for the thermal atomic layer deposition of IrAl on itself. The slab was cut from the crystal at rev-vdW-DF2's lattice (a = 3.006 Å), and is 6.5 Å thick, with its lowest 50% of atoms held and Al and Ir outermost. In rev-vdW-DF2 it had the lowest surface energy, by only 1 to 3%, of 8 endings of 5 low-index faces that aren't polar, each in its smallest cell, at chemical potentials midway between those of the film's equilibria with its two neighbouring solids. In rev-vdW-DF2's tests of this slab with Cl, CO and an adatom, a finer k-mesh than the energies' moved an energy of adsorption by up to 0.04 eV (2.2%), a wider cell (where the site was the same) by 0.02 eV (1.0%), and more held layers by 0.08 eV (4.1%), where the percentages are of those energies' mean size.", "method": "Plane-wave PAW DFT in our DFT code. rev-vdW-DF2 made the structures and vibrations, from starts that learned potentials proposed, and r²SCAN+rVV10, optB88-vdW and RPBE are single points on those structures. optB88-vdW is close kin to rev-vdW-DF2, so their agreement shows little, and RPBE has no dispersion, so it binds large fragments too weakly. A star marks what is adsorbed. Each fragment is alone in its cell on a clean face, where a film that grows is crowded and rough. Energies are electronic, with no zero-point energy unless they say so. The slab is Al32Ir32, with its lowest 32 atoms held, in a cell of 1.02 nm² by 22.5 Å, with a dipole correction. Its k-mesh is 2×2 shifted for structures and 3×3 for energies, which are extrapolated from a Gaussian smearing of 0.2 eV. Each energy had a search for lower electronic states. rev-vdW-DF2's also tested for a magnet, and the other methods have spin only where it found one. Wavenumbers are with the slab held still, so by the reduced mass the stretch of a bond to one of its atoms is too low, by up to about half where that atom is much the lighter. Reactants and products are each at their lowest found, and apart, from runs that aren't among those timed here. Atoms count as bonded within 1.22 times the sum of their covalent radii plus 0.1 Å, and hollows of different stacking aren't told apart.", "search": "The learned potential PET-MAD began 18 scans and 40 guesses with the bonds half made, and refined the lowest, which it also tried at 24 other places. Another learned potential climbed from 32 copies of the lowest tops. DFT tried 2 of the lowest paths, and a lower one may exist. Moves between sites and conformers are taken to be faster than the step. One calculator jumped between all these structures, which is the likely cause of any warning on its trajectory's energy.", "known_errors": ["Against 15 barriers of small molecules on Ru, Rh, Ir and NiAl, derived from measurements (three are those of functionals that match molecular beams, one of them RPBE), the mean absolute error was 0.41 eV (46% of the mean size) in rev-vdW-DF2, 0.50 (55%) in r²SCAN+rVV10, 0.35 (39%) in optB88-vdW and 0.16 (18%) in RPBE. On average rev-vdW-DF2 put the 7 from the gas 0.56 eV (77%) too low, the 5 splittings on the surface 0.29 eV (31%) too low and the 3 recombinations 0.28 eV (22%) too high. In rev-vdW-DF2, 29 differences between them of over 0.2 eV (0.87 on average) were 58% off, and 86% had the right sign. So rev-vdW-DF2 missed our pass mark (0.2 eV and 25%, with differences under 50% off and 85% right in sign). RPBE met it. Trends between faces are barely tested. No measured case had a halogen, a precursor or a large ligand, or was on Mo or a silicide.", "A random 162 steps were searched again on PET-MAD alone, about three times as hard and from another seed. In rev-vdW-DF2 its top was over 0.1 eV lower (about 14% of a typical barrier) in 24, and that much higher in 11. Only 10 of the lower ones were converged saddles that lead to the products, and those were at most 0.5 eV lower.", "As a test of the program alone, VASP made r²SCAN+rVV10 single points on the same structures for 1099 steps of smaller fragments without spin. Its barriers differed from our DFT code's by a mean 0.004 eV (0.6% of their mean size), and by at most 0.03."], "outcome": "The top is a saddle that was converged on DFT's forces, with a negative curvature along its mode. DFT relaxations from its two sides gave the structures before and after it. Those could stop at 0.05 eV/Å, so either may be a shelf and no true minimum.", "top_above_the_reactants_eV": {"rev-vdW-DF2": 1.52, "r²SCAN+rVV10": 1.59, "optB88-vdW": 1.55, "RPBE": 1.56, "range": "0.07 eV, 5% of their mean size (0.07 eV without RPBE)"}, "reaction_energy_eV": {"rev-vdW-DF2": 0.4, "r²SCAN+rVV10": 0.35, "optB88-vdW": 0.41, "RPBE": 0.49, "range": "0.14 eV, 34% of their mean size (0.06 eV without RPBE)", "signs": "agree"}, "rates": {"about": "By transition-state theory, at kT/h over the highest in free energy of the top and the two sides, with no tunnelling, diffusion or count of equivalent paths. Where two fragments meet, a constant is per site, and is to be multiplied by both coverages. The adsorbate's atoms vibrate harmonically on a rigid slab, with imaginary modes and those under 50 cm⁻¹ raised to that, which understates the entropy of what is loosely bound.", "°C": [200, 300, 400], "forward": {"rev-vdW-DF2_zero_point_change_to_the_top_eV": -0.16, "rev-vdW-DF2_prefactor_over_the_top_at_300_°C_per_s": "1.1e+13", "log10_rate_constant_per_s": {"rev-vdW-DF2": [-1.6, 1.1, 2.9], "r²SCAN+rVV10": [-2.3, 0.5, 2.4], "optB88-vdW": [-1.9, 0.8, 2.7], "RPBE": [-1.9, 0.7, 2.6], "range": [0.7, 0.6, 0.5], "range_without_RPBE": [0.7, 0.6, 0.5]}}, "backward": {"rev-vdW-DF2_zero_point_change_to_the_top_eV": -0.02, "rev-vdW-DF2_prefactor_over_the_top_at_300_°C_per_s": "2.8e+12", "log10_rate_constant_per_s": {"rev-vdW-DF2": [0.7, 2.7, 4.2], "r²SCAN+rVV10": [-0.6, 1.7, 3.3], "optB88-vdW": [0.5, 2.6, 4.1], "RPBE": [1.3, 3.2, 4.6], "range": [1.9, 1.5, 1.3], "range_without_RPBE": [1.3, 1.0, 0.9]}}}, "in_rev-vdW-DF2": {"apart": {"NH*": "N to 2 Al and 1 Ir", "H*": "H to 1 Ir", "N*": "N to 2 Al and 2 Ir"}, "along_the_path": {"before": {"eV_against_the_top_on_the_structures_mesh": -1.6, "parting_N1–H2_Å": 1.02, "bonded": "N to 2 Al and 1 Ir"}, "top": {"eV_against_the_top_on_the_structures_mesh": 0.0, "parting_N1–H2_Å": 1.52, "bonded": "N to 2 Al and 1 Ir; H to 1 Ir"}, "after": {"eV_against_the_top_on_the_structures_mesh": -0.91, "parting_N1–H2_Å": 2.99, "bonded": "N to 2 Al and 2 Ir; H to 1 Ir"}}, "at_the_top": {"bonds_to_the_slab_Å": {"N1–Al(s)": [1.89, 1.89], "N1–Ir(s)": [2.22], "H2–Ir(s)": [1.68]}, "bader_charge_e": -1.43, "bader_charges_e": {"N1": -1.54, "H2": 0.11}, "work_function_eV": {"clean": 5.22, "with_it": 5.16}, "d_band_centre_of_the_bonded_atoms_when_clean_eV": -1.69, "largest_move_of_a_slab_atom_Å": 0.23, "wavenumbers_cm-1": "1158i 289 379 554 618 1763", "structure_Å": "N1 0.00 0.00 0.92; H2 1.19 -0.84 1.37; Al(s) -1.19 -1.23 0.13; Al(s) 0.76 1.54 0.13; Ir(s) 1.54 -1.09 -0.26"}}, "run_times": ["a search for a fragment's poses with the learned potential PET-MAD (66 atoms): 52 s on 16 vCPUs (AMD EPYC).", "a search for a step's saddles with the learned potential PET-MAD (66 atoms): 319 s on 16 vCPUs (AMD EPYC).", "rev-vdW-DF2 search for a saddle and its ends in our DFT code, with the learned potential PET-MAD choosing the steps (66 atoms): 271 s on 16 vCPUs (AMD EPYC).", "rev-vdW-DF2 relaxation of a slab in our DFT code (64 atoms): 18 s on 16 vCPUs (AMD EPYC).", "rev-vdW-DF2 single point on a slab in our DFT code, with a search for lower electronic states, 3 runs (64 to 66 atoms): 18 to 173 s each on 16 vCPUs (AMD EPYC).", "r²SCAN+rVV10 single point on a slab in our DFT code, with a search for lower electronic states, 2 runs (64 to 66 atoms): 67 to 111 s each on 16 vCPUs (AMD EPYC).", "optB88-vdW single point on a slab in our DFT code, with a search for lower electronic states, 2 runs (64 to 66 atoms): 24 to 49 s each on 16 vCPUs (AMD EPYC).", "RPBE single point on a slab in our DFT code, with a search for lower electronic states, 2 runs (64 to 66 atoms): 18 to 55 s each on 16 vCPUs (AMD EPYC, Intel Xeon).", "searches for saddles and their ends with a learned potential, and not DFT (66 atoms): 5 s on one shared H100.", "rev-vdW-DF2 force constants of an adsorbate by finite differences in our DFT code (66 atoms): 132 s on 16 vCPUs (AMD EPYC)."]}